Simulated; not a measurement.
{"formula": "Ta2O5", "space_group": "C2", "property": "Seebeck coefficient against doping and temperature", "of": {"carriers": "electrons"}, "method": {"name": "Boltzmann equation at a constant relaxation time, on HSE06's bands with spin–orbit coupling, as our own script fitted them to its levels and r²SCAN's", "program": "The DFT code and BoltzTraP2 26.3.1"}, "notes": ["BoltzTraP2 interpolated the bands from 518 k-points that symmetry leaves distinct, and misses further points near the edges by about 1 meV.", "Each mass is that of one parabolic band with as many electrons and the same conductivity or Seebeck coefficient.", "The values without an axis are for grains of all orientations side by side. In so low a symmetry the axes are the conductivity's principal ones, which are found anew at each doping and temperature.", "While one sign of carrier conducts, the coefficient depends on how the relaxation time changes with energy, and not on its length. The second set of values has scattering in proportion to the density of states, which in doped crystals missed measurements by more, nearly always falling short, and sometimes had the wrong sign.", "Doping only moves the Fermi level in the static crystal's bands, which is crude at 10²¹ per cm³. Phonon drag and polarons are left out, and whether the crystal can be so doped or so heated isn't calculated.", "The remaining notes are on the crystal's structure and ground state.", "The gap in r²SCAN is typically 20 to 30% too narrow, by our tests."], "caution": "Some of these results are doubtful; see the notes after them.", "structure": {"cell": {"a": 6.028, "b": 5.129, "c": 5.768, "beta": 118.21}, "sites": [["Ta", "4c", 0.1906, 0, 0.7938], ["O", "2a", 0, 0.7608, 0], ["O", "4c", 0.0751, 0.3295, 0.8522], ["O", "4c", 0.1751, 0.9763, 0.4597]], "relaxed_in": "r²SCAN", "starting_structure": "a calculated one from the Materials Project"}, "values": {"net_doping_per_cm3": [1e+18, 1e+19, 1e+20, 1e+21], "seebeck_coefficient_microvolt_per_K": {"300 K": [-583, -385, -198, -72], "600 K": [-687, -489, -296, -133], "900 K": [-750, -552, -356, -176]}, "seebeck_coefficient_with_scattering_by_density_of_states_microvolt_per_K": {"300 K": [-526, -329, -145, -17], "600 K": [-615, -417, -223, -65], "900 K": [-674, -476, -281, -110]}, "seebeck_coefficient_by_axis_microvolt_per_K": {"best conducting": {"300 K": [-582, -385, -197, -71], "600 K": [-685, -487, -293, -132], "900 K": [-749, -551, -355, -177]}, "second": {"300 K": [-586, -389, -201, -77], "600 K": [-692, -494, -301, -136], "900 K": [-753, -554, -358, -176]}, "third": {"300 K": [-575, -377, -188, -60], "600 K": [-678, -480, -286, -125], "900 K": [-747, -548, -353, -176]}}, "conductivity_over_relaxation_time_1e18_per_ohm_m_s": {"300 K": [0.024, 0.24, 2.4, 20], "600 K": [0.021, 0.21, 2.1, 18], "900 K": [0.019, 0.19, 1.9, 17]}, "conductivity_over_relaxation_time_by_axis_1e18_per_ohm_m_s": {"best conducting": {"300 K": [0.032, 0.32, 3.2, 27], "600 K": [0.028, 0.28, 2.8, 25], "900 K": [0.025, 0.25, 2.5, 22]}, "second": {"300 K": [0.029, 0.29, 2.9, 26], "600 K": [0.027, 0.27, 2.7, 24], "900 K": [0.024, 0.24, 2.4, 22]}, "third": {"300 K": [0.011, 0.11, 1.0, 7.1], "600 K": [0.0088, 0.088, 0.85, 6.7], "900 K": [0.0075, 0.075, 0.74, 6.3]}}, "fermi_level_above_the_conduction_band_bottom_eV": {"300 K": [-0.11, -0.05, 0.02, 0.15], "600 K": [-0.28, -0.16, -0.04, 0.13], "900 K": [-0.48, -0.3, -0.12, 0.1]}, "conductivity_mass_in_electron_masses": {"300 K": [1.2, 1.2, 1.2, 1.4], "600 K": [1.3, 1.3, 1.3, 1.5], "900 K": [1.5, 1.5, 1.5, 1.7]}, "seebeck_mass_in_electron_masses": {"300 K": [2.0, 2.0, 2.0, 2.5], "600 K": [2.2, 2.2, 2.3, 2.6], "900 K": [2.4, 2.4, 2.5, 2.6]}, "highest_power_factor_over_relaxation_time_1e10_W_per_m_K2_s": {"300 K": 10, "600 K": 33, "900 K": 53}, "doping_at_that_power_factor_per_cm3": {"300 K": 3e+20, "600 K": 1e+21, "900 K": 1e+21}, "seebeck_coefficient_at_that_power_factor_microvolt_per_K": {"300 K": -118, "600 K": -133, "900 K": -176}, "gap_of_these_bands_eV": 3.89}, "ground_state": {"method": "r²SCAN", "program": "dft", "energy_above_hull_meV_per_atom": 413, "magnetic_order": "none"}, "notes_on_the_results": {"notes": ["The bands are r²SCAN's, corrected by a fit to HSE06's own levels at 72 k-points. Near the edges the fit misses a point that is left out of it by about 3 meV, on average.", "The bands have a gap of 3.89 eV, against a gap of 2.87 eV in r²SCAN with spin–orbit coupling.", "Within 0.3 eV of their bottom, the conduction bands have minima at the zone-boundary point k = (0.5, 0.5, 0) (2 valleys). Here k is in the reciprocal axes of the conventional cell. Valleys with a barrier of under 15 meV between them count as one.", "The highest power factor is sought among the dopings of 10¹⁷ to 10²¹ per cm³ that give the coefficient the carriers' own sign, and leave the Fermi level within 0.5 eV of the gap. At 600 and 900 K it is still rising at one of those limits.", "The remaining notes are on the crystal's structure and ground state.", "The crystal lies 413 meV per atom above another structure of this formula, one built by analogy with a form of Nb₂O₅, in space group C2/c."], "on_the_method": {"known_error": "In our only tests with gaps over 1 eV in r²SCAN, on three oxides and TiCoSb, whose gaps reach 2.2 eV, it fell short of all 14 measured coefficients, typically by a third."}}, "run_times": {"this_property": ["r²SCAN+SOC single point with band energies, 6 runs (7 atoms, 128 k-points): from 6 s (bands at 24 k-points) to 12 s (bands at 105 k-points) on 16 vCPUs (AMD EPYC), summing to 60 s.", "r²SCAN+SOC single point with band energies (7 atoms, 128 k-points, bands at 16 k-points): 14 s on 4 vCPUs (AMD EPYC).", "Gaussian-process model of a hybrid's correction to the bands, 3 runs: 3 s each on 4 vCPUs (AMD EPYC), summing to 9 s.", "HSE06+SOC single point with band energies, 2 runs (7 atoms, 75 k-points, light settings): 55 s (bands at 20 k-points) and 64 s (bands at 28 k-points) on 16 vCPUs (AMD EPYC).", "BoltzTraP2, band interpolation and Boltzmann transport (7 atoms, 12 bands, 518 irreducible k-points): 19 s on 4 vCPUs (AMD EPYC).", "BoltzTraP2, band interpolation and search for valleys (7 atoms, 12 bands, 518 irreducible k-points): 12 s on 4 vCPUs (AMD EPYC).", "Together these used 51 vCPU-minutes."]}}